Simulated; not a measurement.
{"formula": "C6H10INO2", "space_group": "P-1", "property": "band gap", "method": {"name": "HSE06, without phonons or spin–orbit coupling, but for the values that name the coupling", "program": "dft", "known_error": "In our tests on crystals of molecules or rare-gas atoms, HSE06's gap was 2 to 4.6 eV narrower than our G₀W₀'s and 3.8 narrower than one measured band gap, though 0.3 above one edge of absorption."}, "notes": ["The change that spin–orbit coupling makes to the gap is from HSE06 made self-consistent with it.", "Coordinates of k are in the reciprocal axes of the conventional cell."], "structure": {"cell": {"a": 5.821, "b": 6.458, "c": 11.766, "alpha": 101.34, "beta": 91.92, "gamma": 114.35}, "sites": [["C", "2i", 0.0135, 0.1669, 0.2937], ["C", "2i", 0.0376, 0.7088, 0.7957], ["C", "2i", 0.0785, 0.9659, 0.2403], ["C", "2i", 0.1268, 0.3164, 0.4951], ["C", "2i", 0.2223, 0.9159, 0.6388], ["C", "2i", 0.2412, 0.8681, 0.8958], ["H", "2i", 0.0775, 0.5656, 0.7499], ["H", "2i", 0.0781, 0.1702, 0.8228], ["H", "2i", 0.1154, 0.8879, 0.3089], ["H", "2i", 0.1872, 0.9937, 0.9506], ["H", "2i", 0.2464, 0.0282, 0.1954], ["H", "2i", 0.2847, 0.7678, 0.9505], ["H", "2i", 0.3223, 0.1055, 0.6567], ["H", "2i", 0.352, 0.8392, 0.6554], ["H", "2i", 0.3947, 0.4172, 0.3841], ["H", "2i", 0.4153, 0.9678, 0.8613], ["O", "2i", 0.123, 0.8304, 0.5164], ["O", "2i", 0.2505, 0.4165, 0.5917], ["N", "2i", 0.205, 0.3314, 0.3899], ["I", "2i", 0.3118, 0.4776, 0.1305]], "relaxed_in": "r²SCAN+rVV10", "starting_structure": "a measured one from the Crystallography Open Database"}, "values": {"band_gap_eV": 4.86, "gap_type": "indirect, but nearly direct", "valence_top_at": "zone-boundary point k = (0.5, −0.5, 0.5)", "conduction_bottom_at": "zone-boundary point k = (0.5, −0.5, 0)", "least_direct_gap_eV": 4.87, "least_direct_gap_at": "zone-boundary point k = (0.5, −0.5, 0.5)", "band_gap_with_spin_orbit_eV": 4.7, "least_direct_gap_with_spin_orbit_eV": 4.71}, "ground_state": {"method": "r²SCAN+rVV10", "program": "dft", "energy_above_hull_meV_per_atom": 184, "band_gap_eV": 3.96, "band_gap_with_spin_orbit_eV": 3.85, "magnetic_order": "none"}, "notes_on_the_results": {"notes": ["At their nearest, the two edges' k-points lie 0.27 Å⁻¹ apart.", "The remaining notes are on the crystal's structure and ground state.", "Its volume ends 7% smaller than in the measured structure from which it began. The calculation leaves out thermal and zero-point expansion."]}, "run_times": {"this_property": ["HSE06 single point with band energies, 2 runs (40 atoms): 15 s (12 k-points, bands at 3 k-points) and 21 s (18 k-points, bands at 7 k-points) on 16 vCPUs (Intel Xeon).", "HSE06+SOC single point with band energies (40 atoms, 12 k-points, bands at 3 k-points): 55 s on 32 vCPUs (AMD EPYC).", "Together these used 39 vCPU-minutes."]}}